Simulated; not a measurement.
{"formula": "Y5AgAl4", "space_group": "P4/mmm", "property": "plasma frequency and Fermi velocity", "method": {"name": "r²SCAN", "program": "The DFT code and BoltzTraP2 26.3.1", "known_error": "In our tests on 28 metals, its plasma frequencies missed the measured ones by 13% in the median and were mostly too high, most of all in the magnets Fe and FeSn, at 1.7 and 2.6 times the measured."}, "notes": ["BoltzTraP2 interpolated the bands from 1444 irreducible k-points. The sums over the Fermi surface are at 300 K, without spin–orbit coupling. The plasma frequency is Drude's, unscreened. All electrons are taken to have one mean free path λ, which isn't calculated. Correlations that make electrons heavier are left out."], "values": {"plasma_frequency_eV": 2.86, "rms_fermi_velocity_1e5_m_per_s": 3.9, "resistivity_times_mean_free_path_1e-16_ohm_m2": 26.8, "lowest_plasma_frequency_eV": 1.95, "highest_plasma_frequency_eV": 3.21, "resistivity_times_mean_free_path_along_best_axis_1e-16_ohm_m2": 20.9, "resistivity_times_mean_free_path_along_worst_axis_1e-16_ohm_m2": 61.1}, "structure": {"cell": {"a": 3.595, "c": 18.213}, "sites": [["Y", "1a", 0, 0, 0], ["Y", "2g", 0, 0, 0.1983], ["Y", "2g", 0, 0, 0.3984], ["Ag", "1d", 0.5, 0.5, 0.5], ["Al", "2h", 0.5, 0.5, 0.0988], ["Al", "2h", 0.5, 0.5, 0.2987]], "relaxed_in": "r²SCAN", "starting_structure": "a calculated one from the Alexandria database"}, "ground_state": {"method": "r²SCAN", "program": "dft", "energy_above_hull_meV_per_atom": 33, "magnetic_order": "none"}, "notes_on_the_results": {"notes": ["The plasma frequency is 3.21 eV in the ab plane and 1.95 along c, with a root mean square of 2.86. On their own k-mesh, these sums have 0.48 states per eV and atom at the Fermi level.", "The resistivity times λ is 20.9 × 10⁻¹⁶ Ω m² in the ab plane and 61.1 along c, with a harmonic mean of 26.8."]}, "run_times": {"this_property": ["r²SCAN single point with band energies (10 atoms, 256 k-points, bands at 45 k-points): 21 s on 4 vCPUs (AMD EPYC).", "r²SCAN single point with band energies, 8 runs (10 atoms, 256 k-points): from 9 s (bands at 108 k-points) to 29 s (bands at 1,444 k-points) on 16 vCPUs (AMD EPYC), summing to 1.9 min.", "BoltzTraP2, band interpolation and Boltzmann transport, 5 runs (10 atoms): from 3 s (8 bands, 45 irreducible k-points) to 14 s (9 bands, 1,444 irreducible k-points) on 4 vCPUs (AMD EPYC), summing to 28 s.", "Together these used 33 vCPU-minutes."]}}